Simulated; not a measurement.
{"formula": "Ba6PN2", "space_group": "C2/m", "property": "relaxed structure and formation energy", "method": {"name": "r²SCAN+rVV10", "program": "dft", "known_error": "On layered crystals in our tests, it missed measured formation enthalpies by 0.08 eV per atom and volumes by 1.9% on average. Its competing phases and elements may have used any of our builds. Put on one zero, their energies agreed within 0.13 meV per atom in nine of ten, but about one magnetic run in fifty ended in another state."}, "notes": ["A learned potential took the relaxation's first steps, and DFT finished it. No distortion of lower symmetry was looked for, except any that an order of spins or orbitals brings, so the crystal may be unstable against one.", "A label such as Ba1 counts that element's sites, in the structure's order.", "The formation energy is relative to bcc Ba, black P (measured enthalpies usually start from red P or else from white P, which lies higher) and N₂ molecules.", "Its gap is called direct or indirect in the zone of the magnetic cell, which is twice as large as the crystal's primitive cell and folds its bands.", "r²SCAN+rVV10 can choose the wrong magnetic order, or give one to a crystal that really has none."], "caution": "Some of these results are doubtful; see the notes after them.", "values": {"formation_energy_eV_per_atom": -0.737, "cohesive_energy_eV_per_atom": 3.68, "band_gap_eV": 0.13, "gap_is_direct": false, "least_direct_gap_eV": 0.32, "density_g_per_cm3": 4.2, "volume_Å3_per_atom": 38.83, "magnetic_order": "antiferromagnetic", "kind_of_order_is_decided_in_this_method": true, "net_moment_μB_per_formula_unit": 0.0, "dimensions_of_bonding": 2, "is_polar": false, "nearest_neighbours_Å": {"Ba–N": 2.69, "Ba–P": 3.08}, "neighbours": {"Ba1": "2 N at 2.84 Å and 1 P at 3.10 Å [BaN₂P, with angles of 93 and 95°]", "Ba2": "3 N (1 at 2.69 and 2 at 2.77 Å) [BaN₃, with angles of 93 and 98°]", "Ba3": "1 N at 2.82 Å and 2 P at 3.08 Å [BaNP₂, with angles of 86 and 94°]", "P": "6 Ba (4 at 3.08 and 2 at 3.10 Å) [PBa₆ octahedron, angles 82 to 98°]", "N": "6 Ba at 2.69 to 2.84 Å [NBa₆ octahedron, angles 83 to 98°]"}, "shortest_distances_of_other_pairs_Å": {"Ba–Ba": 3.72}, "energy_above_hull_meV_per_atom": null}, "structure": {"cell": {"a": 17.752, "b": 4.183, "c": 10.002, "beta": 109.78}, "sites": [["Ba", "4i", 0.1828, 0, 0.1598], ["Ba", "4i", 0.1675, 0, 0.522], ["Ba", "4i", 0.4954, 0, 0.7717], ["P", "2a", 0, 0, 0], ["N", "4i", 0.3271, 0, 0.6554]], "relaxed_in": "r²SCAN+rVV10", "before_relaxation": {"source": "a calculated one from the Alexandria database", "space_group": "C2/m", "cell": {"a": 19.587, "b": 4.254, "c": 9.353, "beta": 109.1}, "sites": [["Ba", "4i", 0.168, 0, 0.1333], ["Ba", "4i", 0.1798, 0, 0.5475], ["Ba", "4i", 0.4816, 0, 0.748], ["P", "2a", 0, 0, 0], ["N", "4i", 0.3268, 0, 0.6575]]}}, "notes_on_the_results": {"notes": ["The energy above the hull has no value, since the competing phases weren't searched for spins that no one atom holds, which could lower them too. Nor were the elements, so the formation energy may be too low. The crystal's state without spin lies at least 59 meV per atom above the hull, by our list of measured and predicted phases in the same method, and perhaps much more.", "Through its 1 P and 2 N, Ba1 shares edges with 3 Ba, and corners with 9 Ba (Ba–N/P–Ba 92 to 180°). Through its 3 N, Ba2 shares edges with 3 Ba, and corners with 9 Ba (Ba–N–Ba 90 to 178°). Through its 2 P and 1 N, Ba3 shares edges with 3 Ba, and corners with 9 Ba (Ba–N/P–Ba 86 to 180°).", "The strongest bonds, judged by their lengths, form layers, and the shortest contact between those is Ba–Ba at 5.01 Å.", "The spin density's absolute value adds up to 1.58 μB per formula unit, and the moments within atomic spheres, without their signs, to 0.05. Before it's relaxed, this state lies 15.7 meV per atom below the one without spin. Another pattern of the spins is too close in energy to rank, so the pattern is in doubt, and with it the bands near the Fermi level. DFT often gives a crystal a spread spin that the real one lacks, so that spin, and any gap that it opens, may not be real.", "The lowest ferrimagnetic state lies 5.5 meV per atom above this one, with the full k-points and before either is relaxed.", "In its magnetic order, a distortion strains the crystal by up to 0.3% and shifts atoms by up to 0.03 Å, which is averaged out in the structure that is given."]}, "run_times": {"relaxation_and_ground_state": ["The learned potential PET-MAD, first guess at the structure, which DFT may not use (9 atoms): 16 s on 4 vCPUs (AMD EPYC).", "r²SCAN+rVV10 single point, 2 runs (9 atoms): 11 s (108 k-points, light settings) and 23 s (24 k-points, spin-polarised) on 4 vCPUs (AMD EPYC).", "r²SCAN+rVV10 single point (9 atoms, 108 k-points, spin-polarised, light settings): 17 s on 16 vCPUs (AMD EPYC).", "r²SCAN+rVV10 relaxation, 3 runs (9 atoms): from 9 s (108 k-points, 2 steps) to 32 s (108 k-points, 13 steps) on 16 vCPUs (AMD EPYC), summing to 60 s.", "r²SCAN+rVV10 single point, 17 runs: from 13 s (9 atoms, 80 k-points, light settings) to 3.9 min (9 atoms, 288 k-points, spin-polarised) on 4 vCPUs (Intel Xeon), summing to 26 min.", "r²SCAN+rVV10 single point, 2 runs (18 atoms, 144 k-points, spin-polarised): 66 s to 2.3 min each on 16 vCPUs (Intel Xeon).", "r²SCAN+rVV10 relaxation, 3 runs (18 atoms, spin-polarised): from 88 s (72 k-points, 9 steps) to 2.8 min (144 k-points, 2 steps) on 16 vCPUs (Intel Xeon), summing to 5.8 min.", "r²SCAN+rVV10 single point with band energies, 2 runs (18 atoms, 144 k-points, spin-polarised): 3.3 min (bands at 53 k-points) and 4.0 min (bands at 145 k-points) on 16 vCPUs (Intel Xeon).", "Together these used 6.5 vCPU-hours."]}}